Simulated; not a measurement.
{"material": "amorphous Hf₀.₈Al₀.₂O₁.₁₆N₀.₅ on 4H-SiC", "family": "amorphous insulators on GaN and silicon carbide", "design": {"channel": "4H-SiC", "host": "Hf", "guest": "Al", "share": 0.2, "nitrogen": 0.3}, "what": "one periodic stack of amorphous Hf₀.₈Al₀.₂O₁.₁₆N₀.₅ and 4H-SiC(0001), with two interfaces", "formula": "Al8Hf30C120H24N22O51Si120", "method": "Quenched from the melt with the learned potential PET-MAD, and partly relaxed in r²SCAN with the channel's inner planes held. The barriers use this stack's line-up, HSE06 edges for the channel, and dielectric-dependent PBE0 edges for the vibrating glass. The channel is two mirrored halves, whose backs are capped with hydrogen and face each other across a gap.", "check_against_measurements": {"summary": "Barriers for holes were compared with 18 photoemission values from three groups, mostly of simple oxides on GaN. A change of insulator within one group's values was 0.63 eV off, against 1.03 eV for predicting no change, but among the metal oxides alone it was hardly better than predicting no change. Barriers for electrons failed the same check (1.6 eV off, no better than no change), and oxynitrides, the interface's own dipole and the other properties are unchecked.", "properties": {"barrier for holes": {"bar": "missed, with an error in a change of 0.63 eV, where 0.5 was allowed and predicting no change gives 1.03", "least_change_taken_as_resolved": "0.65 eV"}}, "failed": {"barrier for electrons": "an error in a change of 1.63 eV, against a bar of 0.50 and 1.60 for predicting no change"}}, "known_limit": "Against 12 measured cases on GaN and SiC, ten of this method's conduction edges were within about 0.8 eV, as often high as low. MgO's was about 3 eV too low, and that of an oxide of Al and Ti 1.5 eV too high. So a change in the barrier for electrons between insulators was no better than predicting none.", "caveats": ["By our own rule, a cell is partly crystallised if its cations' strongest Bragg peak is over half a perfect crystal's. Glassy ones have 0.15 to 0.4 of it, and some lie between.", "The hybrid's gaps of these glasses can miss those of real films by about 2 eV either way. Silica's is 9.9 eV against a measured 8.9 (Afanas'ev and Stesmans, 2000), and MgO's barriers on GaN are 2.3 eV for holes and 0.1 for electrons, against a measured 1.2 and 2.8 (Supardan and colleagues, 2019)."], "against_photoemission": "This very pair wasn't compared. In the check's HfO₂ on 4H-SiC, the insulator's conduction edge over the channel's valence edge is 0.23 eV above one group's measured value, and the barrier for holes is 0.57 eV above one group's measured value. Nitrogen moves the valence edge, and this design may miss by another amount.", "quench_ps": 13.8, "partly_crystallised": false, "strongest_bragg_peak_of_the_cations": 0.328, "barriers_ev": {"electrons": -0.348, "holes": 1.53}, "r2scan_gap_at_one_k_point_ev": 2.338, "largest_force_left_ev_angstrom": 0.06, "structure_from_learned_potential": {"lattice_angstrom": [[9.228, 5.328, 0.0], [-9.228, 5.328, 0.0], [0.0, 0.0, 43.755]], "sites_fractional": [["Si", 0.0001, 0.5055, 0.6275], ["Si", 0.1661, 0.8359, 0.6253], ["Si", 0.9981, 0.0036, 0.6269], ["Si", 0.17, 0.3365, 0.628], ["Si", 0.3367, 0.6702, 0.6253], ["Si", 0.3307, 0.1652, 0.6269], ["Si", 0.5014, 0.5012, 0.6272], ["Si", 0.6671, 0.8358, 0.6267], ["Si", 0.5031, 0.0063, 0.6262], ["Si", 0.6687, 0.3366, 0.6266], ["Si", 0.8302, 0.668, 0.6249], ["Si", 0.8354, 0.17, 0.6258], ["C", 0.1678, 0.6691, 0.6123], ["C", 0.3334, 0.0019, 0.6117], ["C", 0.1671, 0.17, 0.6126], ["C", 0.334, 0.5012, 0.6126], ["C", 0.5016, 0.8376, 0.6117], ["C", 0.4996, 0.333, 0.613], ["C", 0.6647, 0.6683, 0.6115], ["C", 0.8328, 0.0032, 0.6119], ["C", 0.6701, 0.1712, 0.6119], ["C", 0.8337, 0.502, 0.6116], ["C", 0.9994, 0.8362, 0.6121], ["C", 0.0031, 0.3374, 0.6135], ["Si", 0.1667, 0.6669, 0.5688], ["Si", 0.3333, 0.0004, 0.5687], ["Si", 0.1667, 0.1676, 0.5692], ["Si", 0.3333, 0.4998, 0.569], ["Si", 0.5004, 0.8341, 0.5688], ["Si", 0.4999, 0.3332, 0.5693], ["Si", 0.6659, 0.6668, 0.5687], ["Si", 0.833, 0.0005, 0.5688], ["Si", 0.6674, 0.1674, 0.5687], ["Si", 0.8332, 0.4999, 0.5687], ["Si", 0.9999, 0.834, 0.5688], ["Si", 0.0007, 0.334, 0.5693], ["C", 0.1667, 0.5, 0.5545], ["C", 0.3333, 0.8333, 0.5545], ["C", 0.1667, 1.0, 0.5545], ["C", 0.3333, 0.3333, 0.5545], ["C", 0.5, 0.6667, 0.5545], ["C", 0.5, 0.1667, 0.5545], ["C", 0.6667, 0.5, 0.5545], ["C", 0.8333, 0.8333, 0.5545], ["C", 0.6667, 1.0, 0.5545], ["C", 0.8333, 0.3333, 0.5545], ["C", 0.0, 0.6667, 0.5545], ["C", 0.0, 0.1667, 0.5545], ["Si", 0.1667, 0.5, 0.5112], ["Si", 0.3333, 0.8333, 0.5112], ["Si", 0.1667, 1.0, 0.5112], ["Si", 0.3333, 0.3333, 0.5112], ["Si", 0.5, 0.6667, 0.5112], ["Si", 0.5, 0.1667, 0.5112], ["Si", 0.6667, 0.5, 0.5112], ["Si", 0.8333, 0.8333, 0.5112], ["Si", 0.6667, 1.0, 0.5112], ["Si", 0.8333, 0.3333, 0.5112], ["Si", 0.0, 0.6667, 0.5112], ["Si", 0.0, 0.1667, 0.5112], ["C", 0.1667, 0.6667, 0.4968], ["C", 0.3333, 0.0, 0.4968], ["C", 0.1667, 0.1667, 0.4968], ["C", 0.3333, 0.5, 0.4968], ["C", 0.5, 0.8333, 0.4968], ["C", 0.5, 0.3333, 0.4968], ["C", 0.6667, 0.6667, 0.4968], ["C", 0.8333, 0.0, 0.4968], ["C", 0.6667, 0.1667, 0.4968], ["C", 0.8333, 0.5, 0.4968], ["C", 0.0, 0.8333, 0.4968], ["C", 0.0, 0.3333, 0.4968], ["Si", 0.1667, 0.6667, 0.4537], ["Si", 0.3333, 0.0, 0.4537], ["Si", 0.1667, 0.1667, 0.4537], ["Si", 0.3333, 0.5, 0.4537], ["Si", 0.5, 0.8333, 0.4537], ["Si", 0.5, 0.3333, 0.4537], ["Si", 0.6667, 0.6667, 0.4537], ["Si", 0.8333, 0.0, 0.4537], ["Si", 0.6667, 0.1667, 0.4537], ["Si", 0.8333, 0.5, 0.4537], ["Si", 0.0, 0.8333, 0.4537], ["Si", 0.0, 0.3333, 0.4537], ["C", 1.0, 0.5, 0.4394], ["C", 0.1667, 0.8333, 0.4394], ["C", 0.0, 0.0, 0.4394], ["C", 0.1667, 0.3333, 0.4394], ["C", 0.3333, 0.6667, 0.4394], ["C", 0.3333, 0.1667, 0.4394], ["C", 0.5, 0.5, 0.4394], ["C", 0.6667, 0.8333, 0.4394], ["C", 0.5, 1.0, 0.4394], ["C", 0.6667, 0.3333, 0.4394], ["C", 0.8333, 0.6667, 0.4394], ["C", 0.8333, 0.1667, 0.4394], ["Si", 1.0, 0.5, 0.3961], ["Si", 0.1667, 0.8333, 0.3961], ["Si", 0.0, 0.0, 0.3961], ["Si", 0.1667, 0.3333, 0.3961], ["Si", 0.3333, 0.6667, 0.3961], ["Si", 0.3333, 0.1667, 0.3961], ["Si", 0.5, 0.5, 0.3961], ["Si", 0.6667, 0.8333, 0.3961], ["Si", 0.5, 1.0, 0.3961], ["Si", 0.6667, 0.3333, 0.3961], ["Si", 0.8333, 0.6667, 0.3961], ["Si", 0.8333, 0.1667, 0.3961], ["C", 0.1667, 0.6667, 0.3817], ["C", 0.3333, 0.0, 0.3817], ["C", 0.1667, 0.1667, 0.3817], ["C", 0.3333, 0.5, 0.3817], ["C", 0.5, 0.8333, 0.3817], ["C", 0.5, 0.3333, 0.3817], ["C", 0.6667, 0.6667, 0.3817], ["C", 0.8333, 0.0, 0.3817], ["C", 0.6667, 0.1667, 0.3817], ["C", 0.8333, 0.5, 0.3817], ["C", 0.0, 0.8333, 0.3817], ["C", 0.0, 0.3333, 0.3817], ["H", 0.1667, 0.6667, 0.3573], ["H", 0.3333, 0.0, 0.3573], ["H", 0.1667, 0.1667, 0.3573], ["H", 0.3333, 0.5, 0.3573], ["H", 0.5, 0.8333, 0.3573], ["H", 0.5, 0.3333, 0.3573], ["H", 0.6667, 0.6667, 0.3573], ["H", 0.8333, 0.0, 0.3573], ["H", 0.6667, 0.1667, 0.3573], ["H", 0.8333, 0.5, 0.3573], ["H", 0.0, 0.8333, 0.3573], ["H", 0.0, 0.3333, 0.3573], ["Si", 0.002, 0.504, 0.0001], ["Si", 0.1675, 0.8363, 0.0008], ["Si", 0.9998, 0.0027, 0.9999], ["Si", 0.1708, 0.3391, 0.9988], ["Si", 0.3352, 0.6702, 0.0005], ["Si", 0.3336, 0.1687, 0.0007], ["Si", 0.5015, 0.5038, 0.0005], ["Si", 0.6668, 0.8358, 1.0], ["Si", 0.5009, 0.0022, 0.0], ["Si", 0.666, 0.3359, 0.9991], ["Si", 0.834, 0.6738, 0.9998], ["Si", 0.8358, 0.169, 0.9981], ["C", 0.167, 0.6686, 0.0147], ["C", 0.335, 0.0019, 0.0145], ["C", 0.1666, 0.1696, 0.0137], ["C", 0.3348, 0.5032, 0.0145], ["C", 0.5008, 0.8367, 0.0143], ["C", 0.5007, 0.3355, 0.0146], ["C", 0.6677, 0.6701, 0.0149], ["C", 0.8345, 0.0037, 0.0143], ["C", 0.6687, 0.1694, 0.0134], ["C", 0.8342, 0.5038, 0.0133], ["C", 0.001, 0.8375, 0.0146], ["C", 0.001, 0.3363, 0.0134], ["Si", 0.1664, 0.6666, 0.0577], ["Si", 0.3339, 0.0003, 0.0576], ["Si", 0.1664, 0.1672, 0.0572], ["Si", 0.3334, 0.5003, 0.0575], ["Si", 0.5002, 0.834, 0.0575], ["Si", 0.5003, 0.3337, 0.0575], ["Si", 0.667, 0.6673, 0.0576], ["Si", 0.8337, 0.0009, 0.0573], ["Si", 0.6672, 0.1671, 0.057], ["Si", 0.8334, 0.5006, 0.0571], ["Si", 0.9998, 0.8341, 0.0576], ["Si", 1.0, 0.3336, 0.057], ["C", 0.1667, 0.5, 0.0718], ["C", 0.3333, 0.8333, 0.0718], ["C", 0.1667, 1.0, 0.0718], ["C", 0.3333, 0.3333, 0.0718], ["C", 0.5, 0.6667, 0.0718], ["C", 0.5, 0.1667, 0.0718], ["C", 0.6667, 0.5, 0.0718], ["C", 0.8333, 0.8333, 0.0718], ["C", 0.6667, 1.0, 0.0718], ["C", 0.8333, 0.3333, 0.0718], ["C", 0.0, 0.6667, 0.0718], ["C", 0.0, 0.1667, 0.0718], ["Si", 0.1667, 0.5, 0.1151], ["Si", 0.3333, 0.8333, 0.1151], ["Si", 0.1667, 1.0, 0.1151], ["Si", 0.3333, 0.3333, 0.1151], ["Si", 0.5, 0.6667, 0.1151], ["Si", 0.5, 0.1667, 0.1151], ["Si", 0.6667, 0.5, 0.1151], ["Si", 0.8333, 0.8333, 0.1151], ["Si", 0.6667, 1.0, 0.1151], ["Si", 0.8333, 0.3333, 0.1151], ["Si", 0.0, 0.6667, 0.1151], ["Si", 0.0, 0.1667, 0.1151], ["C", 0.1667, 0.6667, 0.1295], ["C", 0.3333, 0.0, 0.1295], ["C", 0.1667, 0.1667, 0.1295], ["C", 0.3333, 0.5, 0.1295], ["C", 0.5, 0.8333, 0.1295], ["C", 0.5, 0.3333, 0.1295], ["C", 0.6667, 0.6667, 0.1295], ["C", 0.8333, 0.0, 0.1295], ["C", 0.6667, 0.1667, 0.1295], ["C", 0.8333, 0.5, 0.1295], ["C", 0.0, 0.8333, 0.1295], ["C", 0.0, 0.3333, 0.1295], ["Si", 0.1667, 0.6667, 0.1726], ["Si", 0.3333, 0.0, 0.1726], ["Si", 0.1667, 0.1667, 0.1726], ["Si", 0.3333, 0.5, 0.1726], ["Si", 0.5, 0.8333, 0.1726], ["Si", 0.5, 0.3333, 0.1726], ["Si", 0.6667, 0.6667, 0.1726], ["Si", 0.8333, 0.0, 0.1726], ["Si", 0.6667, 0.1667, 0.1726], ["Si", 0.8333, 0.5, 0.1726], ["Si", 0.0, 0.8333, 0.1726], ["Si", 0.0, 0.3333, 0.1726], ["C", 1.0, 0.5, 0.1869], ["C", 0.1667, 0.8333, 0.1869], ["C", 0.0, 0.0, 0.1869], ["C", 0.1667, 0.3333, 0.1869], ["C", 0.3333, 0.6667, 0.1869], ["C", 0.3333, 0.1667, 0.1869], ["C", 0.5, 0.5, 0.1869], ["C", 0.6667, 0.8333, 0.1869], ["C", 0.5, 1.0, 0.1869], ["C", 0.6667, 0.3333, 0.1869], ["C", 0.8333, 0.6667, 0.1869], ["C", 0.8333, 0.1667, 0.1869], ["Si", 1.0, 0.5, 0.2302], ["Si", 0.1667, 0.8333, 0.2302], ["Si", 0.0, 0.0, 0.2302], ["Si", 0.1667, 0.3333, 0.2302], ["Si", 0.3333, 0.6667, 0.2302], ["Si", 0.3333, 0.1667, 0.2302], ["Si", 0.5, 0.5, 0.2302], ["Si", 0.6667, 0.8333, 0.2302], ["Si", 0.5, 1.0, 0.2302], ["Si", 0.6667, 0.3333, 0.2302], ["Si", 0.8333, 0.6667, 0.2302], ["Si", 0.8333, 0.1667, 0.2302], ["C", 0.1667, 0.6667, 0.2446], ["C", 0.3333, 0.0, 0.2446], ["C", 0.1667, 0.1667, 0.2446], ["C", 0.3333, 0.5, 0.2446], ["C", 0.5, 0.8333, 0.2446], ["C", 0.5, 0.3333, 0.2446], ["C", 0.6667, 0.6667, 0.2446], ["C", 0.8333, 0.0, 0.2446], ["C", 0.6667, 0.1667, 0.2446], ["C", 0.8333, 0.5, 0.2446], ["C", 0.0, 0.8333, 0.2446], ["C", 0.0, 0.3333, 0.2446], ["H", 0.1667, 0.6667, 0.269], ["H", 0.3333, 0.0, 0.269], ["H", 0.1667, 0.1667, 0.269], ["H", 0.3333, 0.5, 0.269], ["H", 0.5, 0.8333, 0.269], ["H", 0.5, 0.3333, 0.269], ["H", 0.6667, 0.6667, 0.269], ["H", 0.8333, 0.0, 0.269], ["H", 0.6667, 0.1667, 0.269], ["H", 0.8333, 0.5, 0.269], ["H", 0.0, 0.8333, 0.269], ["H", 0.0, 0.3333, 0.269], ["O", 0.3333, 0.0692, 0.8988], ["Hf", 0.6624, 0.9892, 0.9341], ["O", 0.6547, 0.1651, 0.9107], ["N", 0.947, 0.9518, 0.7251], ["Hf", 0.3522, 0.2597, 0.8747], ["Hf", 0.7253, 0.8107, 0.8096], ["O", 0.4972, 0.2812, 0.7258], ["O", 0.1602, 0.8298, 0.9638], ["Hf", 0.374, 0.3246, 0.6946], ["O", 0.227, 0.5499, 0.8449], ["O", 0.8378, 0.5154, 0.9129], ["N", 0.5543, 0.7691, 0.8423], ["Hf", 0.3502, 0.856, 0.6872], ["O", 0.3491, 0.6808, 0.6635], ["Al", 0.2468, 0.2659, 0.7992], ["O", 0.876, 0.7967, 0.7787], ["O", 0.1034, 0.1173, 0.7826], ["Al", 0.6674, 0.5499, 0.8354], ["Hf", 0.2008, 0.5226, 0.9337], ["O", 0.9842, 0.7392, 0.7143], ["O", 0.1732, 0.3418, 0.6673], ["O", 0.899, 0.2647, 0.7879], ["O", 0.356, 0.876, 0.8495], ["Hf", 0.026, 0.3699, 0.6928], ["O", 0.6921, 0.6949, 0.9093], ["O", 0.8135, 0.343, 0.7123], ["Hf", 0.2964, 0.5724, 0.7485], ["O", 0.1711, 0.6986, 0.9066], ["N", 0.6694, 0.0556, 0.7181], ["N", 0.1121, 0.9394, 0.8481], ["N", 0.0164, 0.3531, 0.9083], ["Hf", 0.5157, 0.67, 0.6917], ["N", 0.5876, 0.5806, 0.7987], ["Hf", 0.2113, 0.8776, 0.8803], ["O", 0.3371, 0.1612, 0.9636], ["N", 0.4018, 0.7333, 0.7845], ["Hf", 0.3919, 0.5814, 0.8185], ["O", 0.9321, 0.3034, 0.8422], ["O", 0.734, 0.5697, 0.7323], ["N", 0.8402, 0.172, 0.9579], ["Hf", 0.6582, 0.5117, 0.9353], ["O", 0.1723, 0.8413, 0.6635], ["Al", 0.5427, 0.928, 0.8583], ["O", 0.1424, 0.1966, 0.8909], ["Hf", 0.0351, 0.828, 0.8082], ["N", 0.6234, 0.0802, 0.8307], ["Hf", 0.9299, 0.91, 0.8698], ["Hf", 0.5781, 0.8924, 0.7481], ["Hf", 0.521, 0.6665, 0.8859], ["O", 0.5074, 0.01, 0.9611], ["O", 0.0074, 0.5119, 0.9607], ["O", 0.314, 0.1571, 0.6649], ["Hf", 0.556, 0.4628, 0.757], ["O", 0.2473, 0.3097, 0.8381], ["N", 0.8364, 0.687, 0.9602], ["Al", 0.0476, 0.1195, 0.7452], ["O", 0.8348, 0.1757, 0.6659], ["N", 0.5109, 0.0226, 0.6652], ["Hf", 0.773, 0.2227, 0.75], ["O", 0.2657, 0.4311, 0.7846], ["O", 0.3241, 0.5134, 0.8996], ["O", 0.5115, 0.5074, 0.9635], ["N", 0.9968, 0.51, 0.6668], ["N", 0.1702, 0.3459, 0.9597], ["Hf", 0.5714, 0.2262, 0.8119], ["Hf", 0.3573, 0.0992, 0.7513], ["O", 0.51, 0.4971, 0.8589], ["Hf", 0.8553, 0.5478, 0.693], ["O", 0.114, 0.502, 0.7275], ["O", 0.3294, 0.6688, 0.9634], ["O", 0.5388, 0.8686, 0.8966], ["O", 0.2338, 0.9298, 0.7853], ["O", 0.2112, 0.1604, 0.7239], ["Al", 0.8473, 0.7649, 0.7378], ["O", 0.7349, 0.9795, 0.784], ["Al", 0.8141, 0.123, 0.8176], ["O", 0.6778, 0.3333, 0.6648], ["Al", 0.8235, 0.842, 0.9413], ["N", 0.4186, 0.4934, 0.7284], ["O", 0.5, 0.3423, 0.9089], ["Hf", 0.0122, 0.6941, 0.9347], ["N", 0.4916, 0.4944, 0.6664], ["Hf", 0.1146, 0.3635, 0.8666], ["O", 0.0159, 0.8415, 0.9048], ["O", 0.8623, 0.0083, 0.8378], ["Al", 0.6723, 0.1766, 0.6839], ["Hf", 0.479, 0.1657, 0.9347], ["O", 0.6752, 0.7866, 0.7279], ["O", 0.4111, 0.2689, 0.7841], ["Hf", 0.0283, 0.1815, 0.9325], ["Hf", 0.8309, 0.3333, 0.9295], ["O", 0.2874, 0.9585, 0.7175], ["O", 0.7257, 0.4191, 0.8345], ["N", 0.9901, 0.0062, 0.6655], ["N", 0.824, 0.7355, 0.8409], ["O", 0.9882, 0.9992, 0.9615], ["O", 0.0347, 0.6427, 0.8085], ["N", 0.5211, 0.0705, 0.7714], ["N", 0.6625, 0.337, 0.9595], ["N", 0.6687, 0.8337, 0.6657], ["Hf", 0.1019, 0.9545, 0.6957], ["Hf", 0.3932, 0.9013, 0.803], ["O", 0.8503, 0.9799, 0.9109], ["O", 0.4241, 0.192, 0.8416], ["O", 0.8194, 0.6548, 0.6619], ["O", 0.9587, 0.2087, 0.7289], ["Hf", 0.8207, 0.9867, 0.6937], ["Hf", 0.9013, 0.4353, 0.8122], ["N", 0.6726, 0.8465, 0.9614], ["O", 0.7327, 0.3658, 0.7784], ["N", 0.4074, 0.7554, 0.7207]]}, "structure_after_r2scan": {"lattice_angstrom": [[9.228, 5.328, 0.0], [-9.228, 5.328, 0.0], [0.0, 0.0, 43.755]], "sites_fractional": [["Si", 0.9973, 0.501, 0.6271], ["Si", 0.1636, 0.8308, 0.6249], ["Si", 0.9943, 0.9984, 0.627], ["Si", 0.1675, 0.3318, 0.6271], ["Si", 0.3337, 0.6655, 0.6251], ["Si", 0.327, 0.1598, 0.6261], ["Si", 0.4976, 0.4956, 0.6274], ["Si", 0.663, 0.8298, 0.6269], ["Si", 0.4994, 0.0007, 0.6266], ["Si", 0.6644, 0.3312, 0.6267], ["Si", 0.8274, 0.663, 0.625], ["Si", 0.8308, 0.164, 0.6261], ["C", 0.1653, 0.6647, 0.612], ["C", 0.331, 0.9972, 0.6115], ["C", 0.1634, 0.1649, 0.6123], ["C", 0.3317, 0.4977, 0.6122], ["C", 0.4987, 0.8333, 0.6117], ["C", 0.4968, 0.3285, 0.6128], ["C", 0.6622, 0.6637, 0.6117], ["C", 0.8292, 0.9985, 0.6121], ["C", 0.6666, 0.1666, 0.6122], ["C", 0.8303, 0.4973, 0.6116], ["C", 0.9969, 0.8318, 0.6122], ["C", 0.9992, 0.3321, 0.6135], ["Si", 0.1663, 0.6662, 0.5687], ["Si", 0.3331, 0.9995, 0.5686], ["Si", 0.166, 0.1665, 0.569], ["Si", 0.3332, 0.4994, 0.5689], ["Si", 0.5, 0.8335, 0.5688], ["Si", 0.4996, 0.3326, 0.5692], ["Si", 0.6654, 0.666, 0.5688], ["Si", 0.8324, 0.9997, 0.5689], ["Si", 0.6667, 0.1666, 0.5688], ["Si", 0.8326, 0.4991, 0.5687], ["Si", 0.9995, 0.8333, 0.5689], ["Si", 0.9999, 0.333, 0.5693], ["C", 0.1667, 0.5, 0.5545], ["C", 0.3333, 0.8333, 0.5545], ["C", 0.1667, 1.0, 0.5545], ["C", 0.3333, 0.3333, 0.5545], ["C", 0.5, 0.6667, 0.5545], ["C", 0.5, 0.1667, 0.5545], ["C", 0.6667, 0.5, 0.5545], ["C", 0.8333, 0.8333, 0.5545], ["C", 0.6667, 1.0, 0.5545], ["C", 0.8333, 0.3333, 0.5545], ["C", 0.0, 0.6667, 0.5545], ["C", 0.0, 0.1667, 0.5545], ["Si", 0.1667, 0.5, 0.5112], ["Si", 0.3333, 0.8333, 0.5112], ["Si", 0.1667, 1.0, 0.5112], ["Si", 0.3333, 0.3333, 0.5112], ["Si", 0.5, 0.6667, 0.5112], ["Si", 0.5, 0.1667, 0.5112], ["Si", 0.6667, 0.5, 0.5112], ["Si", 0.8333, 0.8333, 0.5112], ["Si", 0.6667, 1.0, 0.5112], ["Si", 0.8333, 0.3333, 0.5112], ["Si", 0.0, 0.6667, 0.5112], ["Si", 0.0, 0.1667, 0.5112], ["C", 0.1667, 0.6667, 0.4968], ["C", 0.3333, 0.0, 0.4968], ["C", 0.1667, 0.1667, 0.4968], ["C", 0.3333, 0.5, 0.4968], ["C", 0.5, 0.8333, 0.4968], ["C", 0.5, 0.3333, 0.4968], ["C", 0.6667, 0.6667, 0.4968], ["C", 0.8333, 0.0, 0.4968], ["C", 0.6667, 0.1667, 0.4968], ["C", 0.8333, 0.5, 0.4968], ["C", 0.0, 0.8333, 0.4968], ["C", 0.0, 0.3333, 0.4968], ["Si", 0.1667, 0.6667, 0.4537], ["Si", 0.3333, 0.0, 0.4537], ["Si", 0.1667, 0.1667, 0.4537], ["Si", 0.3333, 0.5, 0.4537], ["Si", 0.5, 0.8333, 0.4537], ["Si", 0.5, 0.3333, 0.4537], ["Si", 0.6667, 0.6667, 0.4537], ["Si", 0.8333, 0.0, 0.4537], ["Si", 0.6667, 0.1667, 0.4537], ["Si", 0.8333, 0.5, 0.4537], ["Si", 0.0, 0.8333, 0.4537], ["Si", 0.0, 0.3333, 0.4537], ["C", 1.0, 0.5, 0.4394], ["C", 0.1667, 0.8333, 0.4394], ["C", 0.0, 0.0, 0.4394], ["C", 0.1667, 0.3333, 0.4394], ["C", 0.3333, 0.6667, 0.4394], ["C", 0.3333, 0.1667, 0.4394], ["C", 0.5, 0.5, 0.4394], ["C", 0.6667, 0.8333, 0.4394], ["C", 0.5, 1.0, 0.4394], ["C", 0.6667, 0.3333, 0.4394], ["C", 0.8333, 0.6667, 0.4394], ["C", 0.8333, 0.1667, 0.4394], ["Si", 1.0, 0.5, 0.3961], ["Si", 0.1667, 0.8333, 0.3961], ["Si", 0.0, 0.0, 0.3961], ["Si", 0.1667, 0.3333, 0.3961], ["Si", 0.3333, 0.6667, 0.3961], ["Si", 0.3333, 0.1667, 0.3961], ["Si", 0.5, 0.5, 0.3961], ["Si", 0.6667, 0.8333, 0.3961], ["Si", 0.5, 1.0, 0.3961], ["Si", 0.6667, 0.3333, 0.3961], ["Si", 0.8333, 0.6667, 0.3961], ["Si", 0.8333, 0.1667, 0.3961], ["C", 0.1667, 0.6667, 0.3817], ["C", 0.3333, 0.0, 0.3817], ["C", 0.1667, 0.1667, 0.3817], ["C", 0.3333, 0.5, 0.3817], ["C", 0.5, 0.8333, 0.3817], ["C", 0.5, 0.3333, 0.3817], ["C", 0.6667, 0.6667, 0.3817], ["C", 0.8333, 0.0, 0.3817], ["C", 0.6667, 0.1667, 0.3817], ["C", 0.8333, 0.5, 0.3817], ["C", 0.0, 0.8333, 0.3817], ["C", 0.0, 0.3333, 0.3817], ["H", 0.1667, 0.6667, 0.3573], ["H", 0.3333, 0.0, 0.3573], ["H", 0.1667, 0.1667, 0.3573], ["H", 0.3333, 0.5, 0.3573], ["H", 0.5, 0.8333, 0.3573], ["H", 0.5, 0.3333, 0.3573], ["H", 0.6667, 0.6667, 0.3573], ["H", 0.8333, 0.0, 0.3573], ["H", 0.6667, 0.1667, 0.3573], ["H", 0.8333, 0.5, 0.3573], ["H", 0.0, 0.8333, 0.3573], ["H", 0.0, 0.3333, 0.3573], ["Si", 0.0032, 0.5021, 0.0004], ["Si", 0.1686, 0.8347, 0.0011], ["Si", 0.0013, 0.0013, 0.0005], ["Si", 0.1717, 0.3373, 0.9991], ["Si", 0.336, 0.6687, 0.0008], ["Si", 0.3346, 0.1671, 0.0007], ["Si", 0.5026, 0.5024, 0.0003], ["Si", 0.6676, 0.8337, 0.9998], ["Si", 0.5018, 0.0001, 0.0], ["Si", 0.6666, 0.3342, 0.9991], ["Si", 0.835, 0.6721, 0.9999], ["Si", 0.8367, 0.1666, 0.998], ["C", 0.1681, 0.6673, 0.0148], ["C", 0.3361, 0.0007, 0.0144], ["C", 0.1681, 0.1682, 0.0138], ["C", 0.3363, 0.5021, 0.0145], ["C", 0.5017, 0.8352, 0.0142], ["C", 0.5012, 0.3344, 0.0144], ["C", 0.6682, 0.6684, 0.0148], ["C", 0.8352, 0.0016, 0.0143], ["C", 0.6694, 0.1678, 0.0132], ["C", 0.8352, 0.5023, 0.0132], ["C", 0.0022, 0.836, 0.0148], ["C", 0.0018, 0.3345, 0.0134], ["Si", 0.1666, 0.6663, 0.0577], ["Si", 0.334, 1.0, 0.0576], ["Si", 0.1667, 0.167, 0.0573], ["Si", 0.3338, 0.5001, 0.0574], ["Si", 0.5004, 0.8337, 0.0575], ["Si", 0.5003, 0.3335, 0.0574], ["Si", 0.667, 0.6671, 0.0575], ["Si", 0.8335, 0.0005, 0.0573], ["Si", 0.6673, 0.1668, 0.0569], ["Si", 0.8334, 0.5003, 0.0571], ["Si", 0.9999, 0.8337, 0.0577], ["Si", 1.0, 0.3332, 0.057], ["C", 0.1667, 0.5, 0.0718], ["C", 0.3333, 0.8333, 0.0718], ["C", 0.1667, 1.0, 0.0718], ["C", 0.3333, 0.3333, 0.0718], ["C", 0.5, 0.6667, 0.0718], ["C", 0.5, 0.1667, 0.0718], ["C", 0.6667, 0.5, 0.0718], ["C", 0.8333, 0.8333, 0.0718], ["C", 0.6667, 1.0, 0.0718], ["C", 0.8333, 0.3333, 0.0718], ["C", 0.0, 0.6667, 0.0718], ["C", 0.0, 0.1667, 0.0718], ["Si", 0.1667, 0.5, 0.1151], ["Si", 0.3333, 0.8333, 0.1151], ["Si", 0.1667, 1.0, 0.1151], ["Si", 0.3333, 0.3333, 0.1151], ["Si", 0.5, 0.6667, 0.1151], ["Si", 0.5, 0.1667, 0.1151], ["Si", 0.6667, 0.5, 0.1151], ["Si", 0.8333, 0.8333, 0.1151], ["Si", 0.6667, 1.0, 0.1151], ["Si", 0.8333, 0.3333, 0.1151], ["Si", 0.0, 0.6667, 0.1151], ["Si", 0.0, 0.1667, 0.1151], ["C", 0.1667, 0.6667, 0.1295], ["C", 0.3333, 0.0, 0.1295], ["C", 0.1667, 0.1667, 0.1295], ["C", 0.3333, 0.5, 0.1295], ["C", 0.5, 0.8333, 0.1295], ["C", 0.5, 0.3333, 0.1295], ["C", 0.6667, 0.6667, 0.1295], ["C", 0.8333, 0.0, 0.1295], ["C", 0.6667, 0.1667, 0.1295], ["C", 0.8333, 0.5, 0.1295], ["C", 0.0, 0.8333, 0.1295], ["C", 0.0, 0.3333, 0.1295], ["Si", 0.1667, 0.6667, 0.1726], ["Si", 0.3333, 0.0, 0.1726], ["Si", 0.1667, 0.1667, 0.1726], ["Si", 0.3333, 0.5, 0.1726], ["Si", 0.5, 0.8333, 0.1726], ["Si", 0.5, 0.3333, 0.1726], ["Si", 0.6667, 0.6667, 0.1726], ["Si", 0.8333, 0.0, 0.1726], ["Si", 0.6667, 0.1667, 0.1726], ["Si", 0.8333, 0.5, 0.1726], ["Si", 0.0, 0.8333, 0.1726], ["Si", 0.0, 0.3333, 0.1726], ["C", 1.0, 0.5, 0.1869], ["C", 0.1667, 0.8333, 0.1869], ["C", 0.0, 0.0, 0.1869], ["C", 0.1667, 0.3333, 0.1869], ["C", 0.3333, 0.6667, 0.1869], ["C", 0.3333, 0.1667, 0.1869], ["C", 0.5, 0.5, 0.1869], ["C", 0.6667, 0.8333, 0.1869], ["C", 0.5, 1.0, 0.1869], ["C", 0.6667, 0.3333, 0.1869], ["C", 0.8333, 0.6667, 0.1869], ["C", 0.8333, 0.1667, 0.1869], ["Si", 1.0, 0.5, 0.2302], ["Si", 0.1667, 0.8333, 0.2302], ["Si", 0.0, 0.0, 0.2302], ["Si", 0.1667, 0.3333, 0.2302], ["Si", 0.3333, 0.6667, 0.2302], ["Si", 0.3333, 0.1667, 0.2302], ["Si", 0.5, 0.5, 0.2302], ["Si", 0.6667, 0.8333, 0.2302], ["Si", 0.5, 1.0, 0.2302], ["Si", 0.6667, 0.3333, 0.2302], ["Si", 0.8333, 0.6667, 0.2302], ["Si", 0.8333, 0.1667, 0.2302], ["C", 0.1667, 0.6667, 0.2446], ["C", 0.3333, 0.0, 0.2446], ["C", 0.1667, 0.1667, 0.2446], ["C", 0.3333, 0.5, 0.2446], ["C", 0.5, 0.8333, 0.2446], ["C", 0.5, 0.3333, 0.2446], ["C", 0.6667, 0.6667, 0.2446], ["C", 0.8333, 0.0, 0.2446], ["C", 0.6667, 0.1667, 0.2446], ["C", 0.8333, 0.5, 0.2446], ["C", 0.0, 0.8333, 0.2446], ["C", 0.0, 0.3333, 0.2446], ["H", 0.1667, 0.6667, 0.269], ["H", 0.3333, 0.0, 0.269], ["H", 0.1667, 0.1667, 0.269], ["H", 0.3333, 0.5, 0.269], ["H", 0.5, 0.8333, 0.269], ["H", 0.5, 0.3333, 0.269], ["H", 0.6667, 0.6667, 0.269], ["H", 0.8333, 0.0, 0.269], ["H", 0.6667, 0.1667, 0.269], ["H", 0.8333, 0.5, 0.269], ["H", 0.0, 0.8333, 0.269], ["H", 0.0, 0.3333, 0.269], ["O", 0.3334, 0.0601, 0.899], ["Hf", 0.6635, 0.9833, 0.933], ["O", 0.6567, 0.1609, 0.9112], ["N", 0.937, 0.9325, 0.7252], ["Hf", 0.3574, 0.2512, 0.8748], ["Hf", 0.7073, 0.7821, 0.8087], ["O", 0.4798, 0.2548, 0.7272], ["O", 0.1614, 0.8265, 0.9642], ["Hf", 0.3738, 0.3074, 0.6944], ["O", 0.2181, 0.5375, 0.844], ["O", 0.8415, 0.512, 0.9132], ["N", 0.542, 0.7456, 0.8412], ["Hf", 0.3441, 0.8463, 0.6879], ["O", 0.3443, 0.6741, 0.6632], ["Al", 0.2462, 0.2483, 0.7989], ["O", 0.8544, 0.768, 0.7782], ["O", 0.1251, 0.0987, 0.7779], ["Al", 0.6481, 0.5144, 0.8341], ["Hf", 0.2029, 0.5199, 0.9343], ["O", 0.9724, 0.7224, 0.7139], ["O", 0.1681, 0.3334, 0.6659], ["O", 0.9083, 0.2367, 0.7885], ["O", 0.3559, 0.8683, 0.8479], ["Hf", 0.0205, 0.3582, 0.6901], ["O", 0.7056, 0.6937, 0.9053], ["O", 0.8109, 0.3315, 0.7113], ["Hf", 0.2844, 0.549, 0.7476], ["O", 0.1721, 0.6925, 0.9069], ["N", 0.656, 0.0479, 0.7211], ["N", 0.0895, 0.8895, 0.8474], ["N", 0.0186, 0.3476, 0.9088], ["Hf", 0.5082, 0.6586, 0.6918], ["N", 0.5708, 0.5519, 0.7984], ["Hf", 0.212, 0.8675, 0.8804], ["O", 0.3392, 0.1591, 0.9635], ["N", 0.382, 0.7001, 0.7843], ["Hf", 0.377, 0.551, 0.8181], ["O", 0.9374, 0.276, 0.8435], ["O", 0.7211, 0.549, 0.732], ["N", 0.8414, 0.1665, 0.9576], ["Hf", 0.661, 0.5079, 0.935], ["O", 0.1687, 0.831, 0.6631], ["Al", 0.5422, 0.914, 0.8551], ["O", 0.1558, 0.2002, 0.892], ["Hf", 0.9919, 0.7676, 0.8097], ["N", 0.6491, 0.0795, 0.8332], ["Hf", 0.9073, 0.8655, 0.8706], ["Hf", 0.5543, 0.8791, 0.751], ["Hf", 0.522, 0.6585, 0.8848], ["O", 0.5094, 0.0055, 0.961], ["O", 0.0094, 0.5086, 0.961], ["O", 0.3089, 0.1459, 0.6637], ["Hf", 0.5404, 0.4357, 0.7562], ["O", 0.2488, 0.3009, 0.8371], ["N", 0.8377, 0.6848, 0.96], ["Al", 0.0451, 0.1036, 0.7432], ["O", 0.8265, 0.1655, 0.6663], ["N", 0.506, 0.0121, 0.6658], ["Hf", 0.7959, 0.2163, 0.7483], ["O", 0.2542, 0.4049, 0.7831], ["O", 0.3244, 0.5151, 0.8994], ["O", 0.5156, 0.5062, 0.963], ["N", 0.9921, 0.5024, 0.6664], ["N", 0.1716, 0.3423, 0.9599], ["Hf", 0.5541, 0.177, 0.8124], ["Hf", 0.3105, 0.0633, 0.7552], ["O", 0.502, 0.4779, 0.8596], ["Hf", 0.8455, 0.534, 0.6925], ["O", 0.0992, 0.476, 0.7274], ["O", 0.3312, 0.6666, 0.9635], ["O", 0.5465, 0.8631, 0.8943], ["O", 0.1723, 0.8709, 0.7811], ["O", 0.1995, 0.1437, 0.7204], ["Al", 0.8319, 0.7455, 0.7374], ["O", 0.7205, 0.9539, 0.7841], ["Al", 0.82, 0.0974, 0.8183], ["O", 0.6692, 0.3244, 0.6651], ["Al", 0.8306, 0.8434, 0.9421], ["N", 0.4095, 0.4748, 0.7277], ["O", 0.5055, 0.3365, 0.9089], ["Hf", 0.0148, 0.6898, 0.9355], ["N", 0.4861, 0.4842, 0.6665], ["Hf", 0.1194, 0.3555, 0.868], ["O", 0.0214, 0.8386, 0.906], ["O", 0.8613, 0.973, 0.8362], ["Al", 0.6624, 0.167, 0.6853], ["Hf", 0.4793, 0.1592, 0.935], ["O", 0.6637, 0.7753, 0.7281], ["O", 0.4062, 0.248, 0.7846], ["Hf", 0.0331, 0.1778, 0.9327], ["Hf", 0.8323, 0.3281, 0.9297], ["O", 0.2762, 0.9443, 0.7179], ["O", 0.7085, 0.388, 0.8332], ["N", 0.9803, 0.995, 0.6658], ["N", 0.8034, 0.6981, 0.8399], ["O", 0.9918, 0.9979, 0.9621], ["O", 0.0203, 0.5975, 0.8088], ["N", 0.4568, 0.0063, 0.7773], ["N", 0.6642, 0.3354, 0.9593], ["N", 0.6597, 0.8241, 0.666], ["Hf", 0.0912, 0.9369, 0.6948], ["Hf", 0.315, 0.8297, 0.8022], ["O", 0.8541, 0.9747, 0.9109], ["O", 0.4104, 0.1651, 0.8417], ["O", 0.8159, 0.648, 0.662], ["O", 0.957, 0.1902, 0.7261], ["Hf", 0.811, 0.9725, 0.6945], ["Hf", 0.8839, 0.3902, 0.8146], ["N", 0.6739, 0.8423, 0.9609], ["O", 0.721, 0.3128, 0.7792], ["N", 0.3958, 0.7387, 0.721]]}, "definitions": "The barrier for holes is the channel's valence edge less the insulator's, and that for electrons is the insulator's conduction edge less the channel's. By our own rule, the glass's valence edge passes over one filled level for every 20 anions, which in oxides usually puts it 0.2 to 0.7 eV under the highest, and with nitrogen can put it further. Its conduction edge passes over up to as many empty levels that are spread over fewer than ten atoms.", "run_times": ["r²SCAN and HSE06 on the channel's crystal (8 atoms): 8 s on 16 vCPUs (Intel Xeon).", "melt, quench and vibrations of the glass with PET-MAD, 6 runs (106 atoms): 945 to 2,847 s each on 4 vCPUs (AMD EPYC, Intel Xeon).", "r²SCAN relaxation of the glass in the DFT code, 6 runs (106 atoms): 215 to 670 s each on 16 vCPUs (AMD EPYC, Intel Xeon).", "levels of the glass in the DFT code, once with HSE06 and twice with dielectric-dependent PBE0, 6 runs (106 atoms): 436 to 1,176 s each on 16 vCPUs (AMD EPYC, Intel Xeon).", "melt and quench of the insulator on the channel with PET-MAD, 10 runs (279 atoms): 593 to 1,929 s each on 16 vCPUs (AMD EPYC, Intel Xeon).", "r²SCAN relaxation of the stack in the DFT code, 10 runs (375 atoms): 245 to 558 s each on 16 vCPUs (AMD EPYC, Intel Xeon)."]}